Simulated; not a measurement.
{"formula": "Ti2VIr", "space_group": "Ama2", "property": "Mössbauer parameters", "of": {"nucleus": "193Ir"}, "method": {"name": "r²SCAN", "program": "dft", "known_error": "These runs use the DFT code's usual PAW data, as the ground state did."}, "notes": ["The hyperfine field rests on the calculated magnetic order, leaves out its orbital and dipolar parts, which can be as large, and isn't given as a value. It has hardly been tested at this nucleus, and may be several times off.", "Spin–orbit coupling is left out, which can move the gradients at and beside Ir. In our tests it moved some heavy elements' by next to nothing, and Bi's in Bi₂Se₃ by over half.", "The gradients are those of the magnetic state, whose order, uneven filling of the orbitals or slight distortion can give a site a gradient or an asymmetry that the structure's symmetry forbids.", "The remaining notes are on the crystal's structure and ground state.", "r²SCAN can give a metal moments that are too large, or that the real one lacks, and can choose the wrong order."], "structure": {"cell": {"a": 4.972, "b": 6.928, "c": 6.914}, "sites": [["Ti", "4a", 0, 0, 0], ["Ti", "4b", 0.25, 0.1242, 0.3754], ["V", "4b", 0.25, 0.3746, 0.124], ["Ir", "4b", 0.25, 0.2473, 0.7499]], "relaxed_in": "r²SCAN", "starting_structure": "a calculated one from the Open Quantum Materials Database"}, "values": {"sites": {"Ir": {"isomer_shift_mm_per_s": 2.15, "quadrupole_splitting_mm_per_s": -0.61, "Vzz_1e21_V_per_m2": -3.82, "asymmetry": 0.49, "Vzz_axis": "at 23° to its shortest bond (to V)", "contact_hyperfine_field_T": null}}}, "ground_state": {"method": "r²SCAN", "program": "dft", "energy_above_hull_meV_per_atom": 77, "magnetic_order": "antiferromagnetic", "kind_of_order_is_decided_in_this_method": false}, "notes_on_the_results": {"notes": ["The parameters are for atoms at rest. Velocities are for the γ ray of 73 keV. The splitting has the sign of eQVzz, for the ground level's tabulated quadrupole moment Q of +751 mb (Stone, IAEA, INDC(NDS)-0833, 2021).", "At Ir the calculation gives a contact hyperfine field of size 9.4 T.", "By Löwdin's projections in the DFT code, Ir's d orbitals hold 7.94 electrons, and dxy + dx²−y² − (dxz + dyz)/2 − dz² is 0.00, with z along the axis of Vzz. These counts move charge from anions to cations, so they compare only between sites with like neighbours, and to about 0.03 electron. A positive imbalance makes Vzz more positive, but uneven p orbitals, which aren't counted, often outweigh it.", "The isomer shift is against Ir metal, from the density at the nucleus by a straight line that is fitted to the measured shifts of 7 sites. So few sites make the known error itself unsure, and five of them are complex ions, which we calculated in salts of our own choice.", "The remaining notes are on the crystal's structure and ground state.", "The crystal lies 77 meV per atom above another structure of this formula, one from the Materials Project in space group Fm-3m."]}, "run_times": {"this_property": ["r²SCAN single point with electric field gradients (16 atoms, 784 k-points, spin-polarised): 1.9 min on 16 vCPUs (Intel Xeon).", "r²SCAN single point with electric field gradients on a coarser k-mesh as a check (16 atoms, 350 k-points, spin-polarised): 92 s on 16 vCPUs (Intel Xeon).", "r²SCAN single point (16 atoms, 384 k-points, spin-polarised): 2.4 min on 16 vCPUs (AMD EPYC).", "Together these used 93 vCPU-minutes."]}}